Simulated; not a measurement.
{"formula": "Ba6Pt2AsI3", "space_group": "C2/m", "property": "magnetic ground state among collinear orders", "method": {"name": "r²SCAN+rVV10", "program": "dft", "known_error": "On metals with no moment on V to Ni or in an f shell in our tests, it told rightly whether a magnet has a net moment or is an antiferromagnet in 4 of 7, gave moments to 7 of 18 that have no magnetic order, and made weak magnets' moments several times too large. Its competing phases and elements may have used any of our builds. Put on one zero, their energies agreed within 0.13 meV per atom in nine of ten, but about one magnetic run in fifty ended in another state."}, "notes": ["The moments are spins alone, and a site's is that within a sphere whose radius is about 0.4 of its atom's shortest bond.", "A label such as Ba2 counts that element's sites, in the structure's order.", "The values with spin–orbit coupling rest on a further run, with no atom moved and the spins started along c. All the others leave it out.", "The polarisation is averaged over about 0.1 eV.", "This is the lowest state found from seven collinear starts."], "caution": "Some of these results are doubtful; see the notes after them.", "values": {"magnetic_order": "ferromagnetic", "kind_of_order_is_decided_in_this_method": false, "net_moment_μB_per_formula_unit": 0.9, "magnetisation_T": 0.022, "site_moments_μB": {"Ba2": 0.03}, "spin_polarisation_at_fermi_level_percent": 1, "with_spin_orbit": {"net_spin_moment_μB_per_formula_unit": 0.51}, "without_it_on_the_same_k_points": {"net_spin_moment_μB_per_formula_unit": 0.85}}, "structure": {"cell": {"a": 8.036, "b": 13.928, "c": 8.818, "beta": 107.86}, "sites": [["Ba", "4i", 0.2732, 0, 0.7977], ["Ba", "8j", 0.2376, 0.1703, 0.2038], ["Pt", "4g", 0, 0.3329, 0], ["As", "2a", 0, 0, 0], ["I", "2d", 0, 0.5, 0.5], ["I", "4h", 0, 0.1631, 0.5]], "relaxed_in": "r²SCAN+rVV10", "starting_structure": "a calculated one from the Alexandria database"}, "ground_state": {"method": "r²SCAN+rVV10", "program": "dft", "energy_above_hull_meV_per_atom": 36}, "notes_on_the_results": {"notes": ["Its moments are too faint for the states to be ranked, so the kind of order isn't decided.", "DFT often gives a metal weak moments that the real one lacks, so this one's may not be real.", "It isn't a half-metal: the minority spin has a gap of 1.70 eV, but the Fermi level lies 0.17 eV above it."]}}